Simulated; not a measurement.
{"fragment": "SiCl3", "formula": "SiCl3", "face": "Mo₅Si₃(110)", "about": "Part of a network of reactions for the thermal atomic layer deposition of Mo5Si3 on itself. The slab was cut from the crystal at rev-vdW-DF2's lattice (a = 9.661, c = 4.905 Å), and is 6.8 Å thick, with its lowest 39% of atoms held and Si outermost. In rev-vdW-DF2 it had the lowest surface energy of 18 endings of 3 low-index faces that aren't polar, each in its smallest cell, at chemical potentials midway between those of the film's equilibria with its two neighbouring solids. In rev-vdW-DF2's tests of this slab with Cl, CO and an adatom, a finer k-mesh than the energies' moved an energy of adsorption by up to 0.01 eV (0.7%), a wider cell (where the site was the same) by 0.010 eV (0.5%), and more held layers by 0.11 eV (5.8%), where the percentages are of those energies' mean size.", "method": "Plane-wave PAW DFT. rev-vdW-DF2 made the structures and vibrations, from starts that learned potentials proposed, and r²SCAN+rVV10, optB88-vdW and RPBE are single points on those structures. optB88-vdW is close kin to rev-vdW-DF2, so their agreement shows little, and RPBE has no dispersion, so it binds large fragments too weakly. A star marks what is adsorbed. Each fragment is alone in its cell on a clean face, where a film that grows is crowded and rough. Energies are electronic, with no zero-point energy unless they say so. The slab is Mo30Si24, with its lowest 21 atoms held, in a cell of 1.01 nm² by 22.5 Å, with a dipole correction. Its k-mesh is 2×2 shifted for structures and 3×3 for energies, which are extrapolated from a Gaussian smearing of 0.2 eV. Each energy had a search for lower electronic states. rev-vdW-DF2's also tested for a magnet, and the other methods have spin only where it found one. Free molecules and solids were relaxed in rev-vdW-DF2 too, in cells and meshes of their own, and each method has one cutoff for them and the slab. Atoms count as bonded within 1.22 times the sum of their covalent radii plus 0.1 Å, and hollows of different stacking aren't told apart. Wavenumbers are with the slab held still, so by the reduced mass the stretch of a bond to one of its atoms is too low, by up to about half where that atom is much the lighter.", "search": "The learned potential PET-MAD relaxed 112 starts, which were made by docking it at random sites. It then tried 64 changes to the lowest. Another learned potential relaxed 144 more starts. DFT relaxed 5 of the proposed structures.", "known_errors": ["Against 9 binding energies of H, O and small molecules on Ru, Rh and Ir, derived from measurements, the mean absolute error was 0.33 eV (29% of the mean size) in rev-vdW-DF2, 0.49 (43%) in r²SCAN+rVV10, 0.33 (29%) in optB88-vdW and 0.29 (25%) in RPBE. In rev-vdW-DF2, all of them were too strong. RPBE's error is mostly that of NH₃ and two alkanes, which it binds too weakly or not at all. In rev-vdW-DF2, 7 differences between them of over 0.2 eV (0.61 on average) were 25% off, and 100% had the right sign. So rev-vdW-DF2 missed our pass mark (0.2 eV and 25%, with differences under 50% off and 85% right in sign). Trends between faces are barely tested. No measured case had a halogen, a precursor or a large ligand, or was on Mo or a compound.", "A random 75 early fragments were searched again, about three times as hard and from another seed. In rev-vdW-DF2 that found a state over 0.1 eV lower (3% of a mean formation energy) in 6 of them, by at most 0.8 eV. The larger ones among them had had about 50 to 65 starts on PET-MAD, where later ones have 112."], "first_starts_that_became_something_else_on_PET-MAD": {"SiCl2* + Cl*": 13}, "formation_energy_eV": {"reaction": "3 HCl(g) + SiH4(g) → SiCl3* + 3.5 H2(g)", "rev-vdW-DF2": -3.56, "r²SCAN+rVV10": -3.62, "optB88-vdW": -3.65, "RPBE": -2.25, "range": "1.40 eV, 43% of their mean size (0.09 eV without RPBE)", "signs": "agree"}, "in_rev-vdW-DF2": {"bonded": "Cl to 1 Mo; Si to 1 Mo", "bonds_to_the_slab_Å": {"Cl1–Mo(s)": [2.64], "Si2–Mo(s)": [2.47]}, "own_bonds_Å": {"Cl1–Si2": 2.18, "Si2–Cl3": 2.1, "Si2–Cl4": 2.1}, "bader_charge_e": -0.41, "bader_charges_e": {"Cl1": -0.69, "Si2": 1.74, "Cl3": -0.73, "Cl4": -0.73}, "work_function_eV": {"clean": 4.92, "with_it": 5.31}, "d_band_centre_of_the_bonded_atoms_when_clean_eV": -0.32, "largest_move_of_a_slab_atom_Å": 0.21, "wavenumbers_cm-1": "10 47 72 104 117 156 163 196 260 385 482 485", "poses_and_their_eV_above_it_on_the_structures_mesh": [["Cl to 1 Mo; Si to 1 Mo", 0.0], ["Si to 1 Mo; Cl to 1 Mo", 0.0], ["Si to 1 Si; Cl to 2 Mo (×2)", 0.17]], "structure_Å": "Cl1 0.00 0.00 1.81; Si2 1.34 1.70 1.57; Cl3 0.30 3.14 2.68; Cl4 2.90 1.14 2.85; Mo(s) -0.21 -0.12 -0.82; Mo(s) 1.69 1.95 -0.87"}, "doubts": ["Some of these results are doubtful; see the notes after them."], "notes_on_the_results": {"doubts": ["In DFT 1 of its 5 starts didn't stay whole, and the lowest of those became SiCl2* + Cl*, so this minimum may be a high and short-lived one, whose energy is no guide to how strongly the face binds it."]}, "run_times": ["a search for a fragment's poses with the learned potential PET-MAD (58 atoms): 468 s on 16 vCPUs (Intel Xeon).", "relaxations with a learned potential, and not DFT (58 atoms): 17 s on one shared H100.", "rev-vdW-DF2 relaxation of a slab, 6 runs (54 to 58 atoms): 20 to 148 s each on 16 vCPUs (AMD EPYC, Intel Xeon).", "rev-vdW-DF2 single point on a slab, with a search for lower electronic states, 3 runs (54 to 58 atoms): 14 to 210 s each on 16 vCPUs (AMD EPYC, Intel Xeon).", "r²SCAN+rVV10 single point on a slab, with a search for lower electronic states, 2 runs (54 to 58 atoms): 105 to 141 s each on 16 vCPUs (Intel Xeon).", "optB88-vdW single point on a slab, with a search for lower electronic states, 2 runs (54 to 58 atoms): 19 to 40 s each on 16 vCPUs (AMD EPYC).", "RPBE single point on a slab, with a search for lower electronic states, 2 runs (54 to 58 atoms): 16 to 27 s each on 16 vCPUs (AMD EPYC).", "rev-vdW-DF2 force constants of an adsorbate by finite differences in the DFT code (58 atoms): 496 s on 16 vCPUs (AMD EPYC)."]}